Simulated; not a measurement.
{"formula": "Mn3SnO8", "space_group": "R-3m", "property": "effective masses", "method": {"name": "r²SCAN+U without spin–orbit coupling or phonons, as the bare bands' conductivity masses, averaged over each edge's carriers at 300 K", "program": "The DFT code and BoltzTraP2 26.3.1"}, "notes": ["A carrier's mass is the harmonic mean over directions.", "The distance to the next band is the least at one k-point, among the states within 0.1 eV of the edge.", "The moments are held in their order, which a real crystal may have lost at 300 K. Another order, even of nearly the same energy, can halve or double a heavy mass.", "These masses can depend strongly on the U, and with the same U two codes differed by a quarter in one of our tests. Real carriers in such a crystal may hop as small polarons, which are left out.", "The remaining notes are on the crystal's structure and ground state.", "In our tests on oxides, the gap in r²SCAN with a U missed measured ones by 0.5 eV on average, and was about as often too wide as too narrow.", "r²SCAN+U can choose the wrong magnetic order, or give one to a crystal that really has none."], "caution": "Some of these results are doubtful; see the notes after them.", "values": {"electron_mass_mₑ": 2.2, "electron_masses_by_direction_mₑ": {"in the ab plane": 1.6, "along c": 11}, "electron_density_of_states_mass_mₑ": 4.6, "effective_density_of_conduction_states_at_300_K_per_cm3": 2.5e+20, "distance_to_the_next_conduction_band_of_its_spin_eV": 0.07, "hole_mass_mₑ": 4.8, "hole_masses_by_direction_mₑ": {"in the ab plane": 3.5, "along c": 18}, "hole_density_of_states_mass_mₑ": 10, "effective_density_of_valence_states_at_300_K_per_cm3": 8.1e+20, "distance_to_the_next_valence_band_of_its_spin_eV": 0.07}, "structure": {"cell": {"a": 5.705, "c": 15.181}, "sites": [["Mn", "9d", 0.5, 0, 0.5], ["Sn", "3a", 0, 0, 0], ["O", "6c", 0, 0, 0.2305], ["O", "18h", 0.1519, 0.8481, 0.0953]], "relaxed_in": "r²SCAN+U (U = 1.7 eV on Mn)", "starting_structure": "a calculated one from the Alexandria database"}, "ground_state": {"method": "r²SCAN+U", "program": "dft", "energy_above_hull_meV_per_atom": 143, "magnetic_order": "antiferromagnetic"}, "notes_on_the_results": {"notes": ["The magnetic cell is twice as large as the crystal's primitive cell. That folds the bands, so the next band can be the same one, brought from another wavevector.", "The remaining notes are on the crystal's structure and ground state.", "Another structure of this formula, one from the Materials Project in space group P6_3mc, lies 78 meV per atom below the crystal."], "on_the_method": {"known_error": "We have no test on magnets or on bands as narrow as its holes', whose masses depend strongly on the functional and the U, and whose real carriers often hop as small polarons."}}, "run_times": {"this_property": ["r²SCAN+U single point with band energies, 6 runs (24 atoms, 200 k-points, spin-polarised): from 16 s (bands at 1 k-point) to 2.1 min (bands at 320 k-points) on 16 vCPUs, summing to 5.8 min.", "BoltzTraP2, band interpolation and Boltzmann transport (24 atoms, 20 bands, 346 irreducible k-points): 10 s on 4 vCPUs (Intel Xeon).", "Together these used 93 vCPU-minutes."]}}